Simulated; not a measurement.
{"formula": "Rb2LiPa2Se6", "space_group": "C2/m", "property": "relaxed structure and formation energy", "method": {"name": "r²SCAN+rVV10", "program": "dft", "known_error": "On compounds of Pa to Cm in our tests, with or without rVV10, it missed over 50 measured formation enthalpies by 0.07 to 0.08 eV per atom and 147 volumes by 2.2% on average. Its competing phases and elements may have used any of our builds. Put on one zero, their energies agreed within 0.13 meV per atom in nine of ten, but about one magnetic run in fifty ended in another state."}, "notes": ["A learned potential took the relaxation's first steps, and DFT finished it. No distortion of lower symmetry was looked for, except any that an order of spins or orbitals brings, so the crystal may be unstable against one.", "The values with spin–orbit coupling rest on a further run, with no atom moved and the spins started along c. All the others leave it out. With Pa to Cm we haven't tested the coupling's effect on the formation energy against measurement, and it can differ much between functionals and between programs.", "The hull is built from a list of measured and predicted phases of these elements, in the same method. Most of those were relaxed by a learned potential and then loosely by DFT, which in a few left the potential's cell as it was.", "In our tests the cohesive energies of Th to Cm missed by up to 1 eV per atom.", "A label such as Se1 counts that element's sites, in the structure's order.", "The formation energy is relative to bcc Rb, bcc Li, tetragonal Pa and trigonal Se.", "Our list of phases has no other structure of this formula, so none was compared.", "Few compounds of Pa have been made, so a missing competing phase is likelier than usual.", "A partly filled 5f shell has several states in r²SCAN, and a calculation can end in one that is up to 0.1 eV per atom above the lowest, with another gap and another ranking of the magnetic orders.", "The moments on protactinium are the spins alone, without the orbital moment, which opposes the spin and is usually as large or larger. The real moments on protactinium, and their order, may be quite different, or they may vanish.", "Protactinium has no stable isotope, so this crystal is radioactive.", "Its two gaps alone don't show whether spin–orbit coupling has inverted the bands.", "With spin–orbit coupling a gap in r²SCAN+rVV10 is usually too narrow, unless the bands are inverted, so it needn't be nearer the real one than the gap without.", "r²SCAN+rVV10 can choose the wrong magnetic order, or give one to a crystal that really has none."], "caution": "Some of these results are doubtful; see the notes after them.", "values": {"formation_energy_eV_per_atom": -1.582, "energy_above_hull_meV_per_atom": 29, "cohesive_energy_eV_per_atom": 4.6, "band_gap_eV": 0.43, "gap_is_direct": false, "least_direct_gap_eV": 0.46, "density_g_per_cm3": 5.18, "volume_Å3_per_atom": 32.44, "magnetic_order": "ferromagnetic", "kind_of_order_is_decided_in_this_method": false, "net_moment_μB_per_formula_unit": 1.0, "formation_energy_with_spin_orbit_eV_per_atom": -1.593, "band_gap_with_spin_orbit_eV": 0.28, "dimensions_of_bonding": 3, "is_polar": false, "nearest_neighbours_Å": {"Pa–Se": 2.8, "Li–Se": 2.92, "Rb–Se": 3.42}, "neighbours": {"Rb": "6 Se (2 at 3.42, 2 at 3.43 and 2 at 3.44 Å)", "Li": "6 Se (4 at 2.92 and 2 at 2.94 Å) [LiSe₆ octahedron, angles 85 to 95°]", "Pa": "6 Se (2 at 2.80, 2 at 2.81 and 2 at 2.83 Å) [PaSe₆ octahedron, angles 84 to 93°]", "Se1": "2 Pa at 2.80 Å, 1 Li at 2.94 Å and 2 Rb at 3.43 Å", "Se2": "2 Pa at 2.81 and 2.83 Å, 1 Li at 2.92 Å and 2 Rb at 3.42 and 3.44 Å"}, "shortest_distances_of_other_pairs_Å": {"Rb–Rb": 3.99}, "lowest_mixture_of_other_formulas": [{"formula": "Rb2Li2PaSe4", "space_group": "C2/m", "share_of_atoms": 0.409, "formation_energy_eV_per_atom": -1.587, "structure_is_from": "Alexandria"}, {"formula": "RbPa2Se5", "space_group": "I4/mcm", "share_of_atoms": 0.364, "formation_energy_eV_per_atom": -1.648, "structure_is_by_analogy": true}, {"formula": "RbPaSe3", "space_group": "Cmcm", "share_of_atoms": 0.227, "formation_energy_eV_per_atom": -1.597, "structure_is_from": "our own calculations"}], "energy_above_that_mixture_meV_per_atom": 29}, "structure": {"cell": {"a": 7.21, "b": 12.349, "c": 8.309, "beta": 105.26}, "sites": [["Rb", "4g", 0, 0.1616, 0], ["Li", "2c", 0, 0, 0.5], ["Pa", "4h", 0, 0.337, 0.5], ["Se", "4i", 0.2839, 0, 0.3021], ["Se", "8j", 0.2325, 0.1733, 0.6911]], "relaxed_in": "r²SCAN+rVV10", "before_relaxation": {"source": "a calculated one from the Alexandria database", "space_group": "C2/m", "cell": {"a": 7.23, "b": 12.66, "c": 8.453, "beta": 105.6}, "sites": [["Rb", "4g", 0, 0.1599, 0], ["Li", "2c", 0, 0, 0.5], ["Pa", "4h", 0, 0.3344, 0.5], ["Se", "4i", 0.2855, 0, 0.3121], ["Se", "8j", 0.2337, 0.1756, 0.69]]}}, "notes_on_the_results": {"notes": ["Through its 6 Se, Li shares edges with 6 Pa. Through its 6 Se, Pa shares edges with 3 Li and 3 Pa. That count leaves out Rb.", "The relaxed crystal is itself among the listed phases, one from Alexandria.", "The magnetic order is undecided, since the lowest states are too close to rank with confidence.", "The band gap is indirect, from the zone-boundary point k = (0, 1, 0) to a point near k = (0.14, 0.39, −0.39). Both edges of the gap belong to the majority spin. The least direct gap within one spin lies at a point near k = (0.06, 0.46, −0.13). r²SCAN puts the filled 5f levels of protactinium too high and the empty ones too low, so the real gap may be much wider than r²SCAN's. Here k is in the reciprocal axes of the conventional cell."]}, "run_times": {"relaxation_and_ground_state": ["The learned potential PET-MAD, first guess at the structure, which DFT may not use (11 atoms): 9 s on 4 vCPUs (AMD EPYC).", "r²SCAN+rVV10 single point, 2 runs (11 atoms): 18 s (63 k-points, light settings) and 29 s (24 k-points, spin-polarised) on 4 vCPUs (Intel Xeon).", "r²SCAN+rVV10 single point, 14 runs (spin-polarised): from 5 s (11 atoms, 63 k-points, light settings) to 50 s (22 atoms, 32 k-points, light settings) on 16 vCPUs, summing to 4.5 min.", "r²SCAN+rVV10 relaxation, 3 runs (spin-polarised): from 18 s (11 atoms, 48 k-points, 5 steps) to 39 s (22 atoms, 60 k-points, 5 steps) on 16 vCPUs, summing to 85 s.", "r²SCAN+rVV10 single point, 3 runs (spin-polarised): from 28 s (11 atoms, 63 k-points, light settings) to 3.8 min (22 atoms, 126 k-points) on 16 vCPUs, summing to 5.8 min.", "r²SCAN+rVV10 single point, 2 runs (22 atoms, 126 k-points, spin-polarised): 6.9 to 8.4 min each on 32 vCPUs (Intel Xeon).", "r²SCAN+rVV10 relaxation (22 atoms, 126 k-points, spin-polarised, 4 steps): 8.3 min on 16 vCPUs (Intel Xeon).", "r²SCAN+rVV10 relaxation, 2 runs (22 atoms, spin-polarised): 16 min (126 k-points, 5 steps) and 19 min (60 k-points, 7 steps) on 32 vCPUs (Intel Xeon).", "r²SCAN+rVV10 single point with band energies, 3 runs (11 atoms, spin-polarised): from 12 s (108 k-points, bands at 55 k-points) to 19 s (108 k-points, bands at 139 k-points) on 16 vCPUs, summing to 46 s.", "r²SCAN+rVV10+SOC single point with band energies, 2 runs (11 atoms, 32 k-points): 18 s (with a search for the band edges over many further k-points) and 37 s (bands at 22 k-points) on 16 vCPUs.", "Together these used 33 vCPU-hours."]}}